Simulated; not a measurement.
{"property": "XPS core-level shifts at a defect", "host": "zinc-blende InP", "formula": "InP", "space_group": "F-43m", "defect": "C on a site of P next to Sn on a site of In", "symbol": "C_P–Sn_In(0)", "charge": 0, "series": ["Core-level shifts of C in zinc-blende InP", "Core-level shifts of Sn in zinc-blende InP", "Core-level shifts of the host's atoms around a guest on a site of P next to Sn on a site of In in zinc-blende InP"], "method": "Every value is calculated by DFT, and not measured, in the plane-wave PAW program VASP 6.6.1. The cell has 216 sites, on a lattice from r²SCAN in our DFT code, with one mean-value k-point, a cutoff of 410 eV and the PAW files C, In, P_GW and Sn_d. The In that gets a hole has In_d instead, whose d shell is in the valence, both with the hole and without, but not in the relaxation or the table of atoms. The start is the lowest state of this charge in an earlier search of many sites, shapes and spins, in r²SCAN and HSE06. Its relaxation is in the meta-GGA r²SCAN, as a closed shell. That state's bonds, charges and core levels are used to choose at most three atoms, within 5.5 Å of the defect. On that structure, r²SCAN, the screened hybrid HSE06 and the GGA PBEsol give each one's binding energy as the difference of two total energies (ΔSCF), without and with a whole core hole. Its electron leaves the cell, the valence electrons relax, and the atoms and the other core electrons are held. The hole has no spin, and there is no spin–orbit coupling. Such an energy holds a constant of the PAW file, so only its shift is given, from a reference in the same supercell. Our own code aligns each cell with the perfect one by its far atoms' core levels, and takes out the potential of a charged defect's images, as Kumagai and Oba's point charges (Phys. Rev. B 89, 195205) in the crystal's calculated static permittivity. Bader charges are from critic2, with the smooth valence density summed in the whole density's basins, so they can differ from all-electron ones. The warm-ups start from neutral atoms' density, which in a charged cell draws a harmless warning from VASP's mixer (BRMIX).", "definitions": "A positive shift is to a higher binding energy. It's that between two peaks of one sample, with one Fermi level, in the limit of few defects. A defect that moves the Fermi level also moves all the peaks together, which isn't counted. A charged defect's own potential is counted, with no screening by free carriers or by a nearby defect of the other sign. The initial-state part is from the Kohn–Sham core level in the ground state, and the screening part is the rest, which is negative where the electrons screen the hole better than at the reference. The final state is the one that an SCF with a closed shell reached, and there are no satellites, widths or intensities. Few atoms lie beside a dilute defect, so a shift doesn't show that its peak could be seen. A small v is a vacancy.", "lab_check": "This method missed its lab check, whose mark was a mean miss of 25%. On 36 shifts of a host's atom with one or two known bonds changed, r²SCAN's mean miss was 0.63 eV, or 56% of the measured shifts' mean size (59% in HSE06 and 52% in PBEsol). Of the 34 that were measured at 0.3 eV or more, it gave 33 the right sign and 1 almost no shift, but it gave the smaller shift of Si–H in silicon the wrong sign. All are lines of O, C, Si, Ge or As, so no metal's line was checked, and none was measured at a lone defect in a bulk crystal. They are of the same bond at a surface, at an interface or in a film, where its strain, screening and charge differ. Our shift was too large in 13 of the 14 where our defect was charged (mostly O–H), and too small in 15 of the 22 where it was neutral. On 6 shifts between two forms of a guest, mostly in heavily doped or implanted samples, r²SCAN's mean miss was 2.55 eV (89%), with every sign right. Most of that miss is from two shifts in SiO₂ between forms of opposite charge, which it made about 2.5 times too large.", "known_error": "In our tests in r²SCAN, a cell about twice as large moved 35 shifts at 16 charged defects by a mean 0.02 eV (1.5% of their mean size) and at most 0.08, and 12 shifts at 6 neutral ones by a mean 0.04 eV (6%) and at most 0.15, at a deep defect in silicon. A cutoff of 600 eV with harder PAW files for the light elements moved 20 shifts by a mean 0.01 eV (0.7%). Like atoms' core levels in the perfect cells differ by up to 0.04 eV, and mostly by under 0.01, so a shift of under 0.1 eV means little. Searching 61 defects again, with three times the random moves, found a lower state at 7 of their 183 stable charges (4%).", "notes": ["With one k-point, atoms that should be alike beside a deep defect in silicon can differ in their places and shifts, and the most shifted of them is the one given. This host's narrow gap probably gives it the same error."], "lines": [{"line": "C 1s", "atom": "C1", "which": "the defect's own C", "neighbours_in_r²SCAN": "1 Sn at 2.18 Å and 3 In at 2.27 Å", "Bader_charge_in_r²SCAN_e": -1.21, "against": "the line of C_P(-1) in the same crystal", "shift_eV": {"r²SCAN": 0.65, "HSE06": 0.66, "PBEsol": 0.6}, "agreement_between_methods": "The three methods agree on the sign. They span 0.06 eV, or 9% of their mean size.", "parts_in_r²SCAN_eV": {"initial_state": 0.64, "screening": 0.01}, "alignment_and_images_included_in_r²SCAN_eV": 0.19, "reference_sites_in_r²SCAN": [{"neighbours": "4 In at 2.23 Å", "Bader_charge_e": -1.15}]}, {"line": "Sn 3d", "atom": "Sn2", "which": "the defect's own Sn", "neighbours_in_r²SCAN": "1 C at 2.18 Å and 3 P at 2.57 Å", "Bader_charge_in_r²SCAN_e": 1.15, "against": "the line of Sn_In(+1) in the same crystal", "shift_eV": {"r²SCAN": -0.46, "HSE06": -0.45, "PBEsol": -0.41}, "agreement_between_methods": "The three methods agree on the sign. They span 0.05 eV, or 11% of their mean size.", "parts_in_r²SCAN_eV": {"initial_state": -0.49, "screening": 0.03}, "alignment_and_images_included_in_r²SCAN_eV": -0.2, "reference_sites_in_r²SCAN": [{"neighbours": "4 P at 2.53 Å", "Bader_charge_e": 1.02}]}, {"line": "In 3d", "atom": "In4", "which": "the In whose bonds the defect changes most, or one of several such, which is on or near a site of its own, 2.3 Å from the nearest part of the defect", "neighbours_in_r²SCAN": "1 C at 2.27 Å and 3 P at 2.59 to 2.60 Å", "Bader_charge_in_r²SCAN_e": 0.9, "against": "the line of In in the perfect crystal", "shift_eV": {"r²SCAN": -0.13, "HSE06": -0.14, "PBEsol": -0.12}, "agreement_between_methods": "The three methods agree on the sign. They span 0.02 eV, or 15% of their mean size.", "parts_in_r²SCAN_eV": {"initial_state": -0.16, "screening": 0.03}, "alignment_and_images_included_in_r²SCAN_eV": -0.01, "reference_sites_in_r²SCAN": [{"neighbours": "4 P at 2.56 Å", "Bader_charge_e": 0.82}]}], "structure_in_r²SCAN": {"shape": "One C lies on a 4-fold site of P, with 1 Sn at 2.18 Å and 3 In at 2.27 Å. One Sn lies 0.30 Å from a 4-fold site of In, with 1 C at 2.18 Å and 3 P at 2.57 Å. Those two atoms are 2.18 Å apart.", "largest_force_eV_per_Å": 0.02, "triplet_above_the_closed_shell_at_this_structure_and_k_point_eV": 1.64, "nearest_and_most_shifted_atoms": {"columns": "atom, x, y and z (Å from the defect's middle), Bader charge (e), and initial-state shift (eV; C 1s, In 3d, P 2p and Sn 3d) from its own site in the perfect crystal, or for one of the defect's own atoms from its reference. The initial-state shifts of In are rough here, with the d shell frozen, which has moved them by up to 0.6 eV, or more than their size", "rows": ["C1 -0.628 0.628 -0.628 -1.21 +0.64", "Sn2 0.628 -0.628 0.628 +1.15 -0.49", "In3 -1.958 -0.640 -1.958 +0.90 -0.08", "In4 -1.958 1.958 0.640 +0.90 -0.08", "In5 0.640 1.958 -1.958 +0.90 -0.08", "P6 -0.649 -2.204 2.204 -0.84 +0.29", "P7 2.204 0.649 2.204 -0.84 +0.29", "P8 2.204 -2.204 -0.649 -0.84 +0.29", "P9 -3.581 0.695 2.221 -0.83 -0.06", "P10 -0.695 3.581 2.221 -0.83 -0.06", "P11 -3.581 -2.221 -0.696 -0.83 -0.06", "P12 2.221 3.581 -0.696 -0.83 -0.06", "P13 2.221 0.696 -3.581 -0.83 -0.06", "P14 -0.695 -2.221 -3.581 -0.83 -0.06", "P15 -3.554 3.554 -0.653 -0.83 -0.07", "P16 -3.554 0.652 -3.555 -0.83 -0.07", "In17 0.812 -3.721 3.721 +0.83 +0.14", "In18 3.721 -0.812 3.721 +0.83 +0.14", "In19 3.721 -3.721 0.812 +0.83 +0.14", "In20 -5.074 2.150 -2.150 +0.82 -0.09", "In21 -2.150 2.150 -5.074 +0.82 -0.09"]}, "references": {"C_P(-1)": "One C lies on a 4-fold site of P, with 4 In at 2.23 Å.", "Sn_In(+1)": "One Sn lies on a 4-fold site of In, with 4 P at 2.53 Å."}, "primitive_cell_Å": ["2.9534 -2.9534 0.0000", "-2.9534 0.0000 -2.9533", "2.9534 2.9534 0.0000"], "supercell_matrix": [[-3, -6, -3], [-3, 0, 3], [-3, 0, -3]], "nearest_image_Å": 17.7}, "run_times": ["r²SCAN relaxation in VASP, with core levels and a triplet's single point, 3 runs (216 atoms): 1,154 to 1,747 s each on 16 vCPUs (AMD EPYC).", "r²SCAN relaxation of the perfect cell in VASP, with core levels (216 atoms): 463 s on 16 vCPUs (Intel Xeon).", "r²SCAN single point in VASP, and its Bader charges in critic2, 4 runs (216 atoms): 436 to 872 s each on 16 vCPUs (AMD EPYC, Intel Xeon).", "r²SCAN single points without a core hole and with each, in VASP, from a semilocal warm-up, 6 runs (216 atoms): 766 to 2,854 s each on 16 vCPUs (AMD EPYC, Intel Xeon).", "HSE06 single point without a core hole, in VASP, from a semilocal warm-up, 6 runs (216 atoms): 1,694 to 3,130 s each on 16 vCPUs (AMD EPYC, Intel Xeon).", "HSE06 single point with a core hole, in VASP, from a semilocal warm-up, 7 runs (216 atoms): 2,024 to 3,540 s each on 16 vCPUs (AMD EPYC, Intel Xeon).", "PBEsol single points without a core hole and with each, in VASP, from a semilocal warm-up, 6 runs (216 atoms): 471 to 1,845 s each on 16 vCPUs (AMD EPYC).", "PBEsol single point without a core hole, in VASP, from a semilocal warm-up (216 atoms): 196 s on 16 vCPUs (Intel Xeon)."]}